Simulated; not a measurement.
{"formula": "La2W2O9", "space_group": "P-1", "property": "large polarons", "method": {"name": "r²SCAN, by Fröhlich's model and Feynman's solution of it, from the band masses, the Born charges and the vibrations at Γ", "program": "dft", "known_error": "In our tests on six simple semiconductors and halides, the electrons' coupling lay within 20% of the value that follows from measurements in five (listed by Devreese, arXiv:cond-mat/0004497) and was half of it in CuCl (whose measured phonon we took from memory), and holes, edges of d or f bands and compounds of Pb, Bi or Po weren't tested."}, "notes": ["Spin–orbit coupling is left out. Where an edge is made of the levels of W, other than s levels, it can change that carrier's mass severalfold, and the other values change with the mass.", "Masses are in electron masses, at the polar phonons' energy from each band edge, and α is the Fröhlich coupling. The model leaves out short-range forces, which can trap a carrier whatever its α.", "Here k is in the reciprocal vectors of the cell that is given.", "The remaining notes are on the crystal's structure and ground state.", "In a wide-gap oxide of Ti, V, Nb, Ta, Mo or W, the gap in r²SCAN is typically 0 to 15% below the measured edge of absorption, by our tests."], "structure": {"cell": {"a": 7.048, "b": 7.291, "c": 7.305, "alpha": 70.41, "beta": 83.42, "gamma": 84.98}, "sites": [["La", "2i", 0.124, 0.4123, 0.2708], ["La", "2i", 0.3427, 0.8486, 0.7419], ["W", "2i", 0.222, 0.9384, 0.2711], ["W", "2i", 0.3435, 0.3543, 0.7972], ["O", "2i", 0.0091, 0.0956, 0.2287], ["O", "2i", 0.1582, 0.7458, 0.4908], ["O", "2i", 0.1545, 0.3539, 0.6502], ["O", "2i", 0.1818, 0.5282, 0.9039], ["O", "2i", 0.2275, 0.818, 0.0887], ["O", "2i", 0.3127, 0.0899, 0.4167], ["O", "2i", 0.3565, 0.1971, 0.0545], ["O", "2i", 0.4787, 0.4649, 0.2919], ["O", "2i", 0.4873, 0.1543, 0.7233]], "relaxed_in": "r²SCAN", "starting_structure": "a measured one from the Crystallography Open Database"}, "values": {"electron_frohlich_coupling": 5.86, "electron_polaron_binding_meV": null, "electron_polaron_mass_m_e": null, "hole_frohlich_coupling": 5.43, "hole_polaron_binding_meV": 344, "hole_polaron_mass_m_e": null, "mean_longitudinal_polar_phonon_meV": 58}, "ground_state": {"method": "r²SCAN", "program": "dft", "energy_above_hull_meV_per_atom": 0, "magnetic_order": "none"}, "notes_on_the_results": {"notes": ["ε∞ is 4.54 and ε₀ is 24.4, and 1/ε∞ − 1/ε₀, as a mean over directions, is 0.177. The longitudinal polar modes that screen most lie between 22 and 108 meV. One mean stands for them only roughly.", "Electrons, at the zone-boundary point k = (0, 0.5, 0): the conductivity mass is 4.7, and α uses ⟨√m⟩² = 4.3. Summed over the polar modes, α is 5.86, and with a mean phonon of 58 meV the length √(ħ/2mω) is 3.9 Å. The polaron is bound by 380 meV, and its mass is 39. With the band's anisotropy, the coupling adds to the polaron's mass, to first order, as α = 6.96 would in a round band. By direction and band, the masses run from about 1.9 to 12 or more, so one mass stands for them only roughly. The polaron's binding and mass count as no value, since so strongly coupled a carrier may well trap itself and hop, which a large polaron's model doesn't describe.", "Holes, at the zone-boundary point k = (0, 0.5, 0): the conductivity mass is 3.5, and α uses ⟨√m⟩² = 3.7. Summed over the polar modes, α is 5.43, and with a mean phonon of 58 meV the length √(ħ/2mω) is 4.2 Å. The polaron is bound by 344 meV, and its mass is 25. With the band's anisotropy, the coupling adds to the polaron's mass, to first order, as α = 6.92 would in a round band. By direction and band, the masses run from about 1.3 to 15 or more, so one mass stands for them only roughly. The polaron's mass counts as no value, since at so strong a coupling it rises steeply with any error in α, and the carrier may trap itself.", "Each band within 0.12 eV of an edge is calculated out to 0.4 Å⁻¹ from it, and interpolated smoothly between the calculated directions. The conductivity mass is from the carriers' mean squared speed in those bands, by Boltzmann's weights. Their kT is set to two fifths of the phonons' energy, so that a parabolic band's current would be carried at that energy.", "For the coupling and the range of masses, a band is taken as a parabola in each direction, which understates α and the polaron's mass where it flattens further out. Where it doesn't reach the phonons' energy, the parabola is fitted where it comes nearest to that, and is rough. In the coupling, a split-off band counts by its Boltzmann factor at 300 K, or is left out if it's over 0.04 eV away and flat in some direction. A polaron's mass is the conductivity mass times the factor that Feynman's whole solution gives for the ellipsoid that best fits its band."]}, "run_times": {"this_property": ["r²SCAN DFPT Γ-point phonons, permittivity and Born charges with their ground state (26 atoms, 36 k-points, 4×4×4 k-mesh for the field's response in a reduced basis): 16 min on 16 vCPUs (AMD EPYC).", "r²SCAN single point with band energies (26 atoms, 36 k-points, bands at 189 k-points): 23 s on 16 vCPUs (AMD EPYC).", "Together these used 4.5 vCPU-hours."]}}